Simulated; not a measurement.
{"material": "amorphous Ga₁₃Ge₁₁Te₇₆", "family": "chalcogenide glasses", "design": {"Ge": 11, "As": 0, "Sb": 0, "Si": 0, "Ga": 13, "chalcogens": {"Te": 100}}, "nominal_atomic_percent": {"Ga": 13, "Ge": 11, "Te": 76.0}, "method": "A learned potential (a NEP fitted to r²SCAN-D3) cooled 16 melts of about 400 atoms from 1400 K at 0.5 K/ps in LAMMPS. The melts were cooled under 0.1 GPa, which was then released. The densities and neighbours are the potential's, at 300 K, over the 16 that stayed amorphous. The mean coordination counts an atom's neighbours, which lie within 1.18 times the sum of the covalent radii. The neighbours are counted in the same way. The rest are means over small cells, which the potential quenched faster. r²SCAN-D3 in the DFT code relaxed the atoms without spin, in a cell whose volume the potential had set, and HSE06 was run on the result. A gap lies between a cell's highest filled and lowest empty levels at Γ. The gap without tail states leaves about four orbitals per hundred atoms out of each band. The formation energy is from the elements' crystals, with no correction. The quench is many orders of magnitude faster than any real melt's, and the glass has no hydrogen or pores, so a deposited film may be denser or lighter. This composition may crystallise or unmix when it is really melted. In tests r²SCAN-D3 lowered the potential's resting cells by 20 to 75 meV/atom, so the potential's structures are approximate.", "check_against_measurements": {"summary": "This method's density was compared with 44 bulk chalcogenide glasses. It was 5% low on average and 12% low at worst, and a change between any two was off by 4.4% (root mean square). Between like glasses of one series it did no better than keeping the volume of an atom constant. The error follows the composition, for a reason that is unchecked. Ge–As–Se glasses with at most 25% Ge and at least 60% Se were 6 to 10% too light and GeS₂ 12%, while selenides with 33 to 40% Ge were within 2%, glasses with Ga within about 3%, and tellurides 0 to 5% too light. The number density is the same quantity over the known mean mass, so it has the same errors. No deposited film was compared, and nor was any gap, formation energy or coordination number.", "properties": {"density": {"bar": "met", "least_change_taken_as_resolved": "13%"}, "number density": {"bar": "met", "least_change_taken_as_resolved": "13%"}}}, "density_g_per_cm3": {"mean": 5.392, "standard_error": 0.007}, "atoms_per_nm3": {"mean": 28.479, "standard_error": 0.037}, "mean_coordination": {"mean": 2.683, "standard_error": 0.008}, "formation_energy_ev_per_atom": {"mean": -0.041, "standard_error": 0.004}, "r2scan_gap_ev": {"mean": 0.314, "standard_error": 0.09}, "r2scan_gap_without_tail_states_ev": {"mean": 0.913, "standard_error": 0.016}, "hse06_gap_ev": {"mean": 0.501, "standard_error": 0.136}, "hse06_gap_without_tail_states_ev": {"mean": 1.244, "standard_error": 0.016}, "each_glass_density_g_per_cm3": [5.349, 5.379, 5.397, 5.396, 5.349, 5.402, 5.421, 5.424, 5.38, 5.393, 5.438, 5.36, 5.374, 5.428, 5.414, 5.374], "neighbours": {"Ga": {"Ge": {"number": 0.007, "distance_angstrom": 2.497}, "Te": {"number": 3.992, "distance_angstrom": 2.645}}, "Ge": {"Ga": {"number": 0.009, "distance_angstrom": 2.497}, "Ge": {"number": 0.131, "distance_angstrom": 2.534}, "Te": {"number": 3.744, "distance_angstrom": 2.666}}, "Te": {"Ga": {"number": 0.683, "distance_angstrom": 2.645}, "Ge": {"number": 0.542, "distance_angstrom": 2.666}, "Te": {"number": 1.059, "distance_angstrom": 2.884}}}, "small_cells": {"asked": 6, "relaxed": 6, "with_hse06": 6, "whose_relaxation_ended_early": 0, "with_crystalline_order": 0}, "run_times": ["a learned potential's quench at 0.5 K/ps in LAMMPS, 4 melts to a run, 4 runs (400 atoms): 6,871 to 7,985 s each on 4 vCPUs (AMD EPYC).", "a learned potential's quench of 6 small cells in LAMMPS (79 atoms): 174 s on 4 vCPUs (AMD EPYC).", "r²SCAN-D3 relaxation, 6 runs (76 to 79 atoms): 223 to 558 s each on 16 vCPUs (AMD EPYC).", "r²SCAN-D3 single point, 6 runs (76 to 79 atoms): 10 to 18 s each on 16 vCPUs (AMD EPYC, Intel Xeon).", "HSE06 single point, 6 runs (76 to 79 atoms): 32 to 75 s each on 16 vCPUs (AMD EPYC, Intel Xeon)."]}